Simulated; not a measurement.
{"material": "amorphous SiO₂/largely crystalline HfO₂ with an oxide layer of 50% Al and 50% Na", "family": "dipole layers between amorphous silica and largely crystalline hafnia", "design": {"dopant": "Na", "codopant": "Al", "share": 50}, "added_cations_1e14_per_cm2": {"Al": 3.63, "Na": 3.63}, "method": "Learned potentials made this structure. NEP89 quenched the two films, and PET-MAD relaxed them, and then, with every mass set to 25 u, melted the middle of the stack at 5000 K, held it at 3200 K for 4.5 ps, cooled it to 1400 K in 9 ps and then to 100 K, and relaxed it. r²SCAN at 500 eV (PAW, Γ point, dipole correction) then relaxed it for up to 12 steps, towards 0.12 eV/Å. Atoms tagged 0 stayed where the potentials put them, and those tagged 2 moved as one body. The undoped stacks' and crystalline oxides' values were calculated beforehand in the DFT code, with the same PAW files. A threshold shift is the vacuum step of a blank, which is the same stack with a layer of HfO₂, less this stack's.", "check_against_measurements": "This method missed its check: for six elements, differences between mean shifts were 0.32 V off, where 0.25 was allowed and predicting no change gives 0.44. That supports a large change's direction, and not its size. The other quantities are unchecked. Measured with Al alone, in other stacks: +40 mV for each 10¹⁴/cm² (Suarez-Segovia et al., IEEE Electron Device Letters), and +0.12 V for 0.56 nm of its oxide (Zheng et al., IEEE Transactions on Electron Devices, 2022). No measured shift was compared for Na.", "limits": "There is no silicon channel, gate metal or fixed charge, and the layer was put at the interface by hand. The potentials have no explicit long-range electrostatics. PET-MAD's energies favour large dipoles more than r²SCAN's do, so it probably exaggerates differences between layers. The slab's free faces can set its gap. The melt's height is fixed by an assumed volume for each oxide, which the added thickness mostly repeats.", "note": "This is one small glass. Its step scatters from glass to glass by 0.6 to 1.2 V, depending on the layer, so only the mean of many is a prediction. A state's shares are as the DFT code divides it among the atoms, and another division would give other shares.", "zero_of_the_shifts": "The blank only adds HfO₂ to HfO₂, which should shift nothing, yet its vacuum step lies 0.26 ± 0.05 V from that of the stack with no layer, for an unknown cause. So the zero of these shifts is unsure by about that much, and those from the blank were mostly more negative than the measured ones.", "threshold_shift_of_all_cells_V": {"mean": -0.811, "standard_error": 0.077, "cells": 125, "mean_from_the_stack_with_no_layer": -0.545}, "r2SCAN": {"vacuum_step_hafnia_less_silica_eV": -0.23, "slab_gap_eV": 3.806, "highest_filled_state_shares": {"O": 0.95, "Si": 0.0, "Hf": 0.03, "Na": 0.0, "Al": 0.02}, "lowest_empty_state_shares": {"O": 0.63, "Si": 0.17, "Hf": 0.09, "Na": 0.09, "Al": 0.01}, "threshold_shift_V": -1.547, "largest_force_left_eV_per_angstrom": 1.478, "dopants": {"Al": {"effective_coordination_number": 4.22, "oxygen_bond_angstrom": 1.815, "share_of_its_oxygens_on_Si": 0.73, "share_of_its_oxygens_on_Hf": 0.47}, "Na": {"effective_coordination_number": 3.14, "oxygen_bond_angstrom": 2.312, "share_of_its_oxygens_on_Si": 0.91, "share_of_its_oxygens_on_Hf": 0.0}}, "Si_O_Si_bridges": 39, "oxygens_on_one_Si": 18, "O_O_bonds": 0}, "structure_from_the_learned_potentials": {"cell_angstrom": [10.5, 10.5, 29.0], "elements": "O O Si O Si Si Si O O O O Si O O O O O O O Si O Si O Si O Si Si O O Si O Si O O O O O Si O O Si O Si Si O O Si O O O O Si Si O O O Si O Si O O O O O O O O Si O Si Si O O O O O Hf O O Hf Hf Hf O O Hf O O O O O Hf O O Hf Hf Hf Hf O O O O O Hf O Hf O O O Hf O O O O O O O Hf Hf Hf Hf Hf O Hf Hf O O O O O O Hf O O Hf O O O Hf O O Hf O O O Na O O Al Na O Na Al O O Al Na Al O O O", "tags": "1010111001001001011010101001001001000011101110100000010011100111011000101121211111112112222112121211112112212112222211111121211111112111122111111111111111111111", "positions_angstrom": [[3.721, 1.568, 10.264], [4.858, 1.587, 7.836], [4.806, 6.691, 9.779], [4.294, 5.002, 6.914], [0.357, 9.771, 13.78], [4.779, 1.129, 11.485], [0.121, 3.983, 14.982], [9.667, 4.363, 6.319], [8.791, 8.791, 8.462], [3.945, 10.39, 12.12], [9.619, 6.216, 7.982], [8.195, 3.984, 6.94], [5.228, 7.735, 10.946], [8.882, 0.385, 5.367], [7.023, 5.058, 6.583], [0.264, 2.24, 11.066], [2.601, 3.229, 6.103], [6.206, 0.77, 10.955], [8.907, 1.904, 12.458], [2.325, 1.642, 6.204], [10.036, 0.314, 14.652], [7.65, 1.052, 6.213], [4.528, 4.567, 18.858], [9.894, 7.629, 8.718], [2.538, 8.002, 12.215], [5.708, 5.776, 7.171], [1.197, 8.036, 6.443], [0.293, 5.614, 14.871], [0.794, 8.129, 8.04], [0.125, 5.529, 6.888], [4.245, 8.519, 13.841], [8.999, 10.402, 8.468], [2.305, 1.253, 7.807], [5.058, 6.73, 15.703], [0.942, 1.291, 5.461], [7.701, 0.554, 7.765], [5.988, 5.991, 8.759], [3.509, 1.893, 8.713], [8.341, 1.007, 16.939], [8.075, 6.735, 12.208], [6.946, 6.489, 13.409], [0.524, 9.231, 5.59], [3.127, 9.317, 12.953], [5.328, 8.171, 14.977], [0.405, 3.493, 13.413], [8.339, 3.732, 8.536], [5.074, 2.606, 14.251], [3.242, 3.494, 8.723], [4.696, 9.592, 7.279], [5.389, 7.23, 6.51], [7.774, 2.646, 6.16], [4.857, 0.524, 6.578], [4.173, 8.086, 7.187], [9.303, 4.489, 11.375], [3.883, 7.493, 8.681], [3.593, 0.827, 5.594], [9.943, 3.218, 12.16], [4.312, 3.956, 14.64], [9.462, 6.187, 11.55], [1.544, 5.079, 7.548], [6.196, 0.616, 5.68], [10.367, 10.127, 12.195], [4.836, 2.36, 12.607], [9.708, 7.151, 10.252], [0.556, 6.672, 5.822], [9.146, 0.445, 10.003], [5.477, 6.036, 12.972], [10.387, 0.167, 5.947], [2.803, 8.039, 6.326], [2.924, 4.26, 7.318], [9.809, 0.907, 11.406], [10.269, 0.291, 7.558], [5.178, 2.661, 20.264], [8.63, 1.099, 20.815], [6.202, 4.537, 21.809], [5.061, 9.305, 16.119], [1.927, 6.283, 22.786], [5.252, 6.369, 20.297], [10.094, 6.874, 18.358], [1.977, 6.648, 18.251], [6.918, 9.876, 16.954], [5.546, 2.947, 18.195], [0.776, 1.419, 19.044], [8.552, 8.092, 20.803], [9.612, 1.035, 22.564], [6.543, 7.944, 17.831], [3.425, 2.293, 17.709], [6.2, 1.036, 21.816], [8.398, 2.784, 22.91], [3.256, 8.035, 22.747], [7.09, 6.289, 21.191], [2.355, 10.138, 17.473], [3.265, 5.579, 16.914], [1.927, 9.78, 22.789], [4.029, 7.957, 20.714], [7.09, 2.786, 21.191], [1.459, 3.017, 18.004], [8.396, 6.279, 22.906], [7.643, 5.521, 14.447], [0.196, 8.183, 14.192], [9.789, 3.098, 18.147], [1.748, 8.046, 19.705], [9.614, 4.535, 22.551], [6.663, 2.726, 14.735], [8.347, 1.348, 14.957], [3.252, 1.033, 22.737], [0.175, 2.777, 21.847], [5.617, 0.923, 17.578], [7.09, 9.787, 21.194], [8.707, 4.448, 20.746], [2.838, 6.13, 20.935], [8.396, 9.781, 22.916], [0.174, 6.282, 21.85], [0.174, 9.781, 21.859], [6.2, 8.037, 21.818], [0.887, 4.53, 23.623], [4.189, 4.534, 20.941], [4.193, 1.027, 21.04], [9.94, 7.091, 16.173], [9.36, 4.953, 18.765], [5.232, 6.285, 17.869], [1.286, 7.494, 16.631], [9.612, 8.035, 22.559], [8.457, 8.103, 18.732], [3.254, 4.537, 22.735], [3.851, 7.508, 18.597], [2.876, 6.069, 13.784], [2.572, 10.163, 20.836], [8.832, 5.394, 16.806], [9.924, 9.747, 18.81], [3.878, 0.555, 16.652], [5.028, 9.767, 20.4], [0.887, 1.035, 23.633], [9.121, 1.229, 18.806], [7.676, 6.162, 19.226], [1.125, 3.322, 16.049], [6.325, 4.386, 16.988], [1.926, 2.782, 22.784], [0.886, 8.029, 23.631], [7.49, 9.994, 19.095], [1.363, 9.9, 19.14], [1.079, 4.821, 18.785], [7.376, 2.643, 19.134], [2.832, 2.796, 20.936], [6.91, 2.256, 9.419], [1.967, 10.053, 13.816], [4.257, 1.373, 14.922], [3.779, 5.498, 15.216], [6.69, 9.193, 11.671], [3.867, 5.732, 10.731], [10.378, 3.742, 9.259], [4.075, 6.845, 12.187], [6.729, 7.978, 14.141], [8.69, 8.576, 16.679], [1.258, 6.775, 13.589], [3.324, 4.067, 12.212], [7.644, 4.399, 15.75], [7.088, 10.425, 15.002], [0.362, 6.2, 12.266], [9.104, 3.374, 15.227]]}, "structure_after_r2SCAN": {"cell_angstrom": [10.5, 10.5, 29.0], "elements": "O O Si O Si Si Si O O O O Si O O O O O O O Si O Si O Si O Si Si O O Si O Si O O O O O Si O O Si O Si Si O O Si O O O O Si Si O O O Si O Si O O O O O O O O Si O Si Si O O O O O Hf O O Hf Hf Hf O O Hf O O O O O Hf O O Hf Hf Hf Hf O O O O O Hf O Hf O O O Hf O O O O O O O Hf Hf Hf Hf Hf O Hf Hf O O O O O O Hf O O Hf O O O Hf O O Hf O O O Na O O Al Na O Na Al O O Al Na Al O O O", "tags": "1010111001001001011010101001001001000011101110100000010011100111011000101121211111112112222112121211112112212112222211111121211111112111122111111111111111111111", "positions_angstrom": [[3.805, 1.527, 10.26], [4.858, 1.587, 7.836], [4.858, 6.698, 9.754], [4.294, 5.002, 6.914], [0.755, 9.924, 13.614], [5.004, 1.146, 11.416], [0.711, 4.104, 14.767], [9.667, 4.363, 6.319], [8.791, 8.791, 8.462], [4.433, 10.342, 12.161], [9.619, 6.216, 7.982], [8.195, 3.984, 6.94], [5.409, 7.699, 10.891], [8.882, 0.385, 5.367], [7.023, 5.058, 6.583], [0.5, 2.284, 10.876], [2.601, 3.229, 6.103], [6.382, 0.827, 10.765], [9.242, 2.021, 12.376], [2.325, 1.642, 6.204], [10.489, 0.512, 14.455], [7.65, 1.052, 6.213], [5.248, 4.787, 18.714], [9.894, 7.629, 8.718], [3.016, 8.039, 12.362], [5.708, 5.776, 7.171], [1.197, 8.036, 6.443], [0.9, 5.737, 14.726], [0.794, 8.129, 8.04], [0.125, 5.529, 6.888], [4.379, 8.825, 14.279], [8.999, 10.402, 8.468], [2.305, 1.253, 7.807], [5.514, 6.832, 15.797], [0.942, 1.291, 5.461], [7.701, 0.554, 7.765], [5.988, 5.991, 8.759], [3.509, 1.893, 8.713], [9.046, 1.251, 16.831], [8.466, 6.878, 12.254], [7.311, 6.654, 13.423], [0.524, 9.231, 5.59], [3.551, 9.412, 13.072], [5.678, 8.338, 15.105], [0.883, 3.6, 13.173], [8.339, 3.732, 8.536], [5.537, 2.626, 14.101], [3.242, 3.494, 8.723], [4.696, 9.592, 7.279], [5.389, 7.23, 6.51], [7.774, 2.646, 6.16], [4.857, 0.524, 6.578], [4.173, 8.086, 7.187], [9.654, 4.618, 11.335], [3.883, 7.493, 8.681], [3.593, 0.827, 5.594], [10.3, 3.301, 12.03], [4.888, 3.968, 14.63], [9.82, 6.308, 11.575], [1.544, 5.079, 7.548], [6.196, 0.616, 5.68], [10.605, 10.17, 12.068], [5.084, 2.402, 12.488], [9.904, 7.237, 10.261], [0.556, 6.672, 5.822], [9.235, 0.49, 9.967], [5.924, 6.038, 12.913], [10.387, 0.167, 5.947], [2.803, 8.039, 6.326], [2.924, 4.26, 7.318], [10.03, 0.964, 11.302], [10.269, 0.291, 7.558], [6.086, 2.93, 20.18], [9.581, 1.359, 20.703], [7.124, 4.785, 21.713], [5.754, 9.435, 16.253], [2.849, 6.531, 22.69], [6.162, 6.634, 20.132], [11.006, 7.105, 18.307], [2.762, 6.815, 18.167], [7.676, 10.035, 16.923], [6.332, 3.121, 18.136], [1.605, 1.7, 18.872], [9.493, 8.316, 20.706], [10.534, 1.282, 22.468], [7.453, 8.134, 17.747], [4.242, 2.504, 17.581], [7.122, 1.284, 21.72], [9.32, 3.032, 22.814], [4.179, 8.283, 22.651], [8.012, 6.537, 21.095], [3.154, 10.317, 17.429], [3.495, 5.369, 16.737], [2.85, 10.028, 22.693], [4.772, 8.206, 20.513], [8.013, 3.033, 21.095], [2.314, 3.376, 17.646], [9.318, 6.527, 22.81], [8.069, 5.822, 14.526], [0.72, 8.343, 14.104], [10.573, 3.366, 17.912], [2.787, 8.335, 19.596], [10.536, 4.783, 22.455], [7.129, 2.674, 14.429], [8.817, 1.529, 14.854], [4.175, 1.28, 22.641], [1.098, 3.024, 21.752], [6.402, 1.134, 17.51], [8.013, 10.034, 21.098], [9.612, 4.677, 20.653], [3.743, 6.363, 20.849], [9.318, 10.028, 22.821], [1.097, 6.53, 21.754], [1.096, 10.028, 21.763], [7.122, 8.284, 21.722], [1.81, 4.778, 23.528], [5.094, 4.772, 20.848], [5.114, 1.268, 20.965], [10.765, 7.332, 16.037], [10.232, 5.145, 18.681], [6.331, 6.488, 17.941], [2.134, 7.626, 16.482], [10.535, 8.283, 22.464], [9.392, 8.347, 18.654], [4.177, 4.784, 22.64], [4.693, 7.53, 18.369], [3.388, 6.028, 13.704], [3.45, 10.452, 20.759], [9.631, 5.696, 16.723], [10.789, 9.984, 18.727], [4.629, 0.733, 16.605], [5.885, 9.99, 20.297], [1.809, 1.283, 23.537], [9.993, 1.501, 18.633], [8.549, 6.385, 19.121], [1.735, 3.308, 15.701], [7.149, 4.615, 17.004], [2.848, 3.03, 22.688], [1.808, 8.277, 23.535], [8.342, 10.168, 19.022], [2.205, 10.227, 19.097], [1.866, 4.999, 18.738], [8.25, 2.879, 19.04], [3.775, 3.034, 20.878], [6.954, 2.297, 9.313], [2.32, 10.288, 13.55], [4.797, 1.37, 14.804], [4.336, 5.496, 15.177], [6.942, 9.212, 11.382], [4.008, 5.696, 10.741], [10.439, 3.738, 9.151], [4.455, 6.722, 12.214], [6.918, 8.158, 14.018], [9.558, 8.803, 16.61], [1.813, 6.904, 13.429], [3.426, 3.993, 12.112], [8.422, 4.75, 15.747], [7.784, 10.464, 14.974], [0.764, 6.384, 12.175], [9.655, 3.622, 15.052]]}, "run_times": ["melt and quench of 2 cells with the learned potential PET-MAD, 64 runs (160 atoms): 2,497 to 6,176 s each on 4 vCPUs (AMD EPYC, Intel Xeon).", "r²SCAN relaxation, 125 runs (160 atoms): 102 to 936 s each on 16 vCPUs (AMD EPYC, Intel Xeon).", "HSE06 single point, 4 runs (160 atoms): 386 to 855 s each on 16 vCPUs (AMD EPYC, Intel Xeon)."]}